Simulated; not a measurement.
{"formula": "NH4Be(NH3)F3·NH3", "space_group": "P2_12_12_1", "property": "spin–orbit splittings at the band edges", "method": {"name": "r²SCAN with spin–orbit coupling", "program": "dft", "known_error": "In our tests on 11 semiconductors with no atom heavier than tellurium, r²SCAN's split-off energies were typically 5% under the measured ones (in Carrier and Wei, arXiv:cond-mat/0403409), while its gaps are usually too narrow, and its spin splittings have had only one test against measurement (Sakano et al., arXiv:1205.3005)."}, "notes": ["The bands, and so the gap, were made self-consistent with spin–orbit coupling, with no atom moved.", "The remaining notes are on the crystal's structure and ground state.", "In a crystal of molecules, the gap in r²SCAN+rVV10 was typically 35 to 45% narrower than by G₀W₀ in our tests."], "structure": {"cell": {"a": 6.432, "b": 8.037, "c": 10.484}, "sites": [["Be", "4a", 0.0336, 0.1334, 0.1056], ["N", "4a", 0.0387, 0.349, 0.0816], ["N", "4a", 0.0565, 0.1886, 0.7462], ["N", "4a", 0.2772, 0.7685, 0.9128], ["H", "4a", 0.0055, 0.1502, 0.8345], ["H", "4a", 0.0728, 0.7247, 0.8119], ["H", "4a", 0.0291, 0.4188, 0.1629], ["H", "4a", 0.0745, 0.8878, 0.4799], ["H", "4a", 0.1003, 0.1877, 0.3613], ["H", "4a", 0.1313, 0.0898, 0.7029], ["H", "4a", 0.1615, 0.2843, 0.7569], ["H", "4a", 0.1773, 0.3852, 0.0423], ["H", "4a", 0.1714, 0.3323, 0.4625], ["H", "4a", 0.2349, 0.8587, 0.9755], ["F", "4a", 0.0494, 0.5526, 0.5186], ["F", "4a", 0.1081, 0.5934, 0.2803], ["F", "4a", 0.2417, 0.9271, 0.6273]], "relaxed_in": "r²SCAN+rVV10", "starting_structure": "a calculated one from the Materials Project"}, "values": {"r²SCAN_gap_without_the_coupling_eV": 5.81, "r²SCAN_gap_with_the_coupling_eV": 5.81, "valence_top_at": "Γ", "conduction_bottom_at": "Γ", "valence_spin_splitting_meV": 0, "valence_spin_splitting_coefficient_α_eV_Å": "under 0.05", "conduction_spin_splitting_meV": 0, "conduction_spin_splitting_coefficient_α_eV_Å": "under 0.05"}, "ground_state": {"method": "r²SCAN+rVV10", "program": "dft", "energy_above_hull_meV_per_atom": 2, "magnetic_order": "none"}, "notes_on_the_results": {"notes": ["Without the coupling, neither edge is a threefold level that lies clear of the other bands, so no split-off energy is given.", "Spins at the valence edge: the band's two branches lie within 1 meV of each other. Near Γ they have no splitting that is linear in k, or one with a coefficient under 0.05 eV Å.", "Spins at the conduction edge: the band's two branches lie within 1 meV of each other. Near Γ they have no splitting that is linear in k, or one with a coefficient under 0.05 eV Å."]}, "run_times": {"this_property": ["r²SCAN single point, 2 runs (68 atoms): 5 s (24 k-points) and 10 s (72 k-points) on 16 vCPUs (AMD EPYC).", "r²SCAN single point with band energies, 2 runs (68 atoms, 24 k-points): 6 s (bands at 4 k-points) and 19 s (bands at 42 k-points) on 16 vCPUs (AMD EPYC).", "r²SCAN+SOC single point with band energies (68 atoms, 24 k-points, with a search for the band edges over many further k-points): 76 s on 16 vCPUs (AMD EPYC).", "Together these used 31 vCPU-minutes."]}}